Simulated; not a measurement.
{"formula": "Pr5C2Br9", "space_group": "P2_1/c", "property": "Bader charges", "method": {"name": "r²SCAN+rVV10, with Bader's analysis of the density", "program": "our DFT code", "known_error": "In our tests on ten compounds of lanthanides with 4f in the core, our DFT code's charge on the lanthanide was 0.03 to 0.08 e higher than VASP's, and no other element's differed by more."}, "notes": ["A Bader charge is not an oxidation state: in a salt it's usually smaller, and in an alloy it also counts how the atoms share the space.", "Our own script averages the atoms' charges, and gives any maximum of the density on a bond between two like atoms of a non-metal or metalloid to those atoms.", "The remaining notes are on the crystal's structure and ground state.", "Pr is calculated as trivalent, with its 4f electrons held in the core, so their moment and levels are left out. Its PAW file is pslibrary's, regenerated with an added f projector that was set by agreement with VASP.", "The gap of a halide in r²SCAN+rVV10 is typically 25 to 35% too narrow, by our tests."], "values": {"mean_charges_e": {"Pr": 1.88, "C": -1.37, "Br": -0.74}, "mean_basin_volumes_Å3": {"Pr": 21.1, "C": 16.7, "Br": 37.6}}, "structure": {"cell": {"a": 10.128, "b": 18.921, "c": 12.069, "beta": 124.05}, "sites": [["Pr", "4e", 0.1004, 0.2229, 0.229], ["Pr", "4e", 0.114, 0.0204, 0.2399], ["Pr", "4e", 0.1173, 0.6157, 0.1352], ["Pr", "4e", 0.3223, 0.5817, 0.5201], ["Pr", "4e", 0.3415, 0.7308, 0.9095], ["C", "4e", 0.0613, 0.6154, 0.3135], ["C", "4e", 0.1672, 0.6741, 0.3466], ["Br", "4e", 0.0624, 0.6355, 0.8445], ["Br", "4e", 0.1298, 0.2355, 0.4976], ["Br", "4e", 0.152, 0.0546, 0.0018], ["Br", "4e", 0.1809, 0.0284, 0.5125], ["Br", "4e", 0.3474, 0.7293, 0.1741], ["Br", "4e", 0.3737, 0.5879, 0.7874], ["Br", "4e", 0.377, 0.1246, 0.3509], ["Br", "4e", 0.3915, 0.1747, 0.9002], ["Br", "4e", 0.4066, 0.5331, 0.3335]], "relaxed_in": "r²SCAN+rVV10", "starting_structure": "a measured one from the Crystallography Open Database"}, "ground_state": {"method": "r²SCAN+rVV10", "program": "our DFT code", "energy_above_hull_meV_per_atom": 4, "magnetic_order_without_4f_moments": "none"}, "run_times": {"this_property": ["Our DFT code, r²SCAN+rVV10 single point with Bader charges (64 atoms, 24 k-points): 1.8 min on 16 vCPUs (AMD EPYC)."]}}